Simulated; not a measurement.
{"formula": "Sb(SeO3)F", "space_group": "P2_1/m", "property": "dielectric response", "method": {"name": "r²SCAN perturbation theory for the field, and r²SCAN+rVV10 finite displacements for the vibrations, at 0 K", "program": "dft", "known_error": "In our tests against measurements, in r²SCAN, electronic permittivities of main-group and closed-shell compounds were typically 4% too high (65 crystals)."}, "notes": ["The indices and the reflectance, at normal incidence, hold well below the gap and above the vibrations, and the polarisability is by Clausius and Mossotti's relation. A single permittivity is a mean over directions, and the single index and the reflectance follow from the mean electronic permittivity. The principal indices are listed lowest first, and the birefringence is their spread.", "Tensors have x along a and y in the plane of a and b, and a Born tensor is that of the atom at its site's listed position, with a row for each direction of the field. An element's sites are numbered in the structure's order.", "The listed frequencies are harmonic, at Γ and transverse, with each degenerate set given once, and a negative one is imaginary. Stability away from Γ wasn't calculated.", "The values leave out spin–orbit coupling.", "The remaining notes are on the crystal's structure and ground state.", "The gap in r²SCAN+rVV10 is typically 20 to 30% too narrow, by our tests."], "caution": "Some of these results are doubtful; see the notes after them.", "structure": {"cell": {"a": 4.439, "b": 6.844, "c": 6.535, "beta": 100.81}, "sites": [["Sb", "2e", 0.152, 0.25, 0.3465], ["Se", "2e", 0.8163, 0.25, 0.8412], ["O", "2e", 0.1451, 0.25, 0.0339], ["O", "4f", 0.0944, 0.5665, 0.3112], ["F", "2e", 0.7015, 0.25, 0.2707]], "relaxed_in": "r²SCAN+rVV10", "starting_structure": "a calculated one, made by putting other elements into a structure from the Materials Project or the Crystallography Open Database and relaxing it with the learned potential PET-OMat"}, "values": {"static_permittivity": null, "electronic_permittivity": 3.65, "ionic_permittivity": null, "refractive_index": 1.91, "principal_refractive_indices": [1.725, 1.927, 2.066], "birefringence": 0.341, "reflectance_below_the_gap": 0.098, "electronic_polarisability_Å3_per_formula_unit": 10.9, "static_permittivity_tensor": null, "electronic_permittivity_tensor": [[2.98, 0, -0.03], [0, 4.27, 0], [-0.03, 0, 3.71]], "born_charges_e": [{"site": "Sb", "mean": 4.54, "tensor": [[3.64, 0, -0.05], [0, 5.99, 0], [-0.6, 0, 3.99]]}, {"site": "Se", "mean": 2.86, "tensor": [[1.59, 0, 0.08], [0, 3.43, 0], [0.81, 0, 3.57]]}, {"site": "O1", "mean": -1.78, "tensor": [[-1.0, 0, -0.13], [0, -0.97, 0], [-1.32, 0, -3.38]]}, {"site": "O2", "mean": -2.1, "tensor": [[-0.76, -0.02, 0.15], [-0.47, -3.92, 1.29], [0.49, 0.51, -1.63]]}, {"site": "F", "mean": -1.41, "tensor": [[-2.7, 0, -0.2], [0, -0.62, 0], [0.14, 0, -0.9]]}], "infrared_active_frequencies_cm-1": [-33, 117, 129, 162, 170, 231, 234, 261, 285, 438, 452, 501, 654, 702, 846], "permittivity_that_each_adds": null, "other_optical_frequencies_cm-1": [-24, 50, 64, 78, 110, 118, 167, 173, 201, 228, 269, 351, 437, 444, 497, 654, 668, 851], "highest_polar_longitudinal_frequency_cm-1": 860}, "ground_state": {"method": "r²SCAN+rVV10", "program": "dft", "energy_above_hull_meV_per_atom": 45, "magnetic_order": "none"}, "notes_on_the_results": {"notes": ["The static permittivity is too unsure to count as a result. A vibration at Γ is imaginary, at 33i cm⁻¹, so in r²SCAN+rVV10 the crystal would distort, unless zero-point motion or heat holds it. The ions' response holds only at a minimum. Moving the atoms along the vibration at 33i cm⁻¹ would lower the space group to P2_1. From the electrons and the real vibrations alone, the static permittivity would be 34.7 along b, and from 5.10 to 9.62 in the plane of a and c, with a mean of 16.5. That leaves out a polar vibration that came out imaginary or at zero, so a real crystal's value may be far higher for a field along that vibration's dipole.", "The lowest optical vibration's kinetic energy is 74% O and 14% F, and the highest one's 91% O.", "By site, the lowest vibration's kinetic energy is 60% O2, 14% F and 14% O1.", "The structure's symmetry forbids piezoelectricity."]}, "run_times": {"this_property": ["r²SCAN+rVV10 finite-difference Γ-point phonons with their ground state (12 atoms, 48 k-points): 51 s on 16 vCPUs (Intel Xeon).", "r²SCAN DFPT permittivity and Born charges with their ground state (12 atoms, 48 k-points, further k-points of its own for the field's response): 18 s on 16 vCPUs (AMD EPYC).", "Together these used 18 vCPU-minutes."]}}